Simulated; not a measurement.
{"formula": "LaBiCu2O2S2", "space_group": "P4mm", "property": "point defect", "of": {"defect": "Zr on La's site"}, "method": {"name": "HSE06 supercell at one k-point, with the atoms held where r²SCAN left them after a search in PBEsol, and corrected for its size", "program": "VASP 6.6.1, with our DFT code for the band gap and the permittivities, and pydefect 0.10.1 for the correction"}, "notes": ["Charges from +1 to −1 were calculated, in a supercell of 64 atoms whose images lie 11.1 Å apart. There, at one mean-value k-point, away from Γ, VASP relaxed eight defect structures with PBEsol, and then, with r²SCAN, the best at each charge that the defect held. A relaxation stops, often at its first step in the second functional, once it is predicted to gain under 4 meV more in the first or 8 meV in the second, and that gain is counted. One that runs out of steps may have up to 50 meV left. The size correction (after Kumagai and Oba) uses a static permittivity of 22 to 44 by axis.", "Only the nearest neighbours are listed, so longer bonds may be left out.", "A shallow level's depth isn't the hybrid's own, since the model takes its mass and permittivity from the study in r²SCAN.", "The remaining notes are on the crystal's structure and ground state.", "r²SCAN binds monovalent Cu in oxides too weakly against divalent Cu and the metal, by about 0.1 eV for each Cu atom in our test against measurement. So it makes Cu₂O unstable against CuO and Cu, though the real one is stable.", "The ground state's two gaps alone don't show whether spin–orbit coupling has inverted the bands.", "r²SCAN puts Cu's and Ag's filled d levels too high, so such a compound's gap is typically 0.6 to 1.1 eV too narrow, and can close.", "With spin–orbit coupling a gap in r²SCAN is usually too narrow, unless the bands are inverted, so it needn't be nearer the real one than the gap without."], "caution": "Some of these results are doubtful; see the notes after them.", "values": {"host_band_gap_eV": 1.42, "stable_charges": [1, 0], "transition_levels": [{"charges": "+1/0", "above_valence_band_eV": 1.42, "below_conduction_band_eV": 0.0, "kind": "shallow donor"}]}, "structure": {"cell": {"a": 3.924, "c": 8.579}, "sites": [["La", "1a", 0, 0, 0], ["Bi", "1b", 0.5, 0.5, 0.2965], ["Cu", "2c", 0.5, 0, 0.6567], ["O", "2c", 0.5, 0, 0.1614], ["S", "1a", 0, 0, 0.5071], ["S", "1b", 0.5, 0.5, 0.8286]], "relaxed_in": "r²SCAN", "starting_structure": "a calculated one from the Open Quantum Materials Database"}, "ground_state": {"method": "r²SCAN", "program": "our DFT code", "energy_above_hull_meV_per_atom": 2, "magnetic_order": "none"}, "notes_on_the_results": {"notes": ["VASP then ran HSE06 on two of the defect's structures and on the perfect cell, with the atoms held. Those are the states that were stable in r²SCAN or might become so, with any other spin that lay lowest in PBEsol but that neither of the two could hold, and the hybrid hasn't tested any other charge. The valence-band top is the perfect cell's highest level, moved by r²SCAN's step from its k-point to the true top, and the gap of 1.4 eV is HSE06's by our DFT code. These values leave out spin–orbit coupling, which narrows the ground state's gap by 0.22 eV.", "As the Fermi level rises through the gap, the defect's charge goes from +1 to 0. (+1/0) is shallow: no deeper state of its electron was found, and a hydrogen-like model with a calculated band mass of 0.3 free-electron masses binds it by under 0.01 eV. No negative state was found to be stable in the gap.", "Counting from the valence-band top, the study from r²SCAN's energies, in the same gap, has (+1/0) shallow, under 0.01 eV from the conduction-band bottom by a hydrogen-like model.", "At a charge of +1, it has 4 O at 2.05 Å and 4 S at 3.25 to 3.32 Å, where La had 4 O at 2.40 Å and 4 S at 3.14 Å, and lies 0.4 Å off the site.", "In HSE06 some of the charge is in a band at a charge of 0, so that state is left out.", "Where Zr has a partly filled d or f shell, its levels are less sure, since its structures and spins come from semilocal functionals, and a hybrid too can misplace such a shell. At a charge of −1 the extra electrons spread widely from each of the search's usual starting structures that settled in PBEsol, whose conduction band lies too low. So two distorted starting structures were relaxed again at a k-point where that band lies 0.79 eV higher. The lowest structure that kept those electrons localised was relaxed in r²SCAN at the usual k-point, and kept them there too.", "These further numbers aren't settled. A state at a charge of 0 isn't counted, since some of the charge is in a band. If it is counted, then by HSE06's own states, at +1 and 0, (+1/0) lies 0.40 eV inside the conduction band. The energy of so spread an electron depends on the cell. At its one k-point, the perfect crystal's lowest empty level lies 0.61 eV above the conduction-band bottom, and the electron gains up to 0.12 eV by exchange with itself."], "on_the_method": {"known_error": "Twenty donors' levels were 0.13 eV from measured ones on average, but the eight deeper than 0.1 eV were 0.3 off and the worst 1.2."}}, "run_times": {"this_property": ["Our DFT code, r²SCAN single point, 2 runs (8 atoms): 11 s (64 k-points) and 16 s (294 k-points) on 4 vCPUs (Intel Xeon).", "Our DFT code, HSE06 single point (8 atoms, 128 k-points): 41 s on 16 vCPUs (Intel Xeon).", "Our DFT code, r²SCAN single point with band energies (8 atoms, 128 k-points, bands at 4 k-points): 11 s on 4 vCPUs (Intel Xeon).", "Our DFT code, r²SCAN DFPT Γ-point phonons, permittivity and Born charges with their ground state (8 atoms, 294 k-points, further k-points of its own for the field's response): 53 s on 16 vCPUs (AMD EPYC).", "pydefect, finite-size charge corrections, 10 runs: 2 to 3 s each on 4 vCPUs, summing to 22 s.", "Its runs, timed or not, include those on the perfect crystal, and the semilocal search for the defect's structures."]}}